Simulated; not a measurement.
{"formula": "Li2BaGeSeS3", "space_group": "Cm", "property": "spin–orbit splittings at the band edges", "method": {"name": "r²SCAN with spin–orbit coupling", "program": "dft", "known_error": "In our tests on 11 semiconductors with no atom heavier than tellurium, r²SCAN's split-off energies were typically 5% under the measured ones (in Carrier and Wei, arXiv:cond-mat/0403409), while its gaps are usually too narrow, and its spin splittings have had only one test against measurement (Sakano et al., arXiv:1205.3005)."}, "notes": ["The bands, and so the gap, were made self-consistent with spin–orbit coupling, with no atom moved.", "Coordinates of k are in the reciprocal axes of the conventional cell.", "The remaining notes are on the crystal's structure and ground state.", "The gap in r²SCAN is typically 20 to 30% too narrow, by our tests."], "structure": {"cell": {"a": 8.225, "b": 9.451, "c": 6.297, "beta": 130.05}, "sites": [["Li", "4b", 0, 0.2416, 0], ["Ba", "2a", 0.4967, 0, 0.5089], ["Ge", "2a", 0.9794, 0, 0.4854], ["Se", "2a", 0.3403, 0, 0.8867], ["S", "2a", 0.9565, 0, 0.1139], ["S", "4b", 0.3264, 0.3085, 0.492]], "relaxed_in": "r²SCAN", "starting_structure": "a calculated one from the Open Quantum Materials Database"}, "values": {"r²SCAN_gap_without_the_coupling_eV": 2.33, "r²SCAN_gap_with_the_coupling_eV": 2.33, "valence_top_at": "zone-boundary point k = (1, 0, −0.5)", "conduction_bottom_at": "zone-boundary point k = (1, 0, −0.5)", "valence_spin_splitting_meV": 0, "valence_spin_splitting_coefficient_α_eV_Å": 0.13, "conduction_spin_splitting_meV": 0, "conduction_spin_splitting_coefficient_α_eV_Å": "under 0.05"}, "ground_state": {"method": "r²SCAN", "program": "dft", "energy_above_hull_meV_per_atom": 4, "magnetic_order": "none"}, "notes_on_the_results": {"notes": ["Without the coupling, neither edge is a threefold level that lies clear of the other bands, so no split-off energy is given.", "Spins at the valence edge: the band's two branches lie within 1 meV of each other. Near the zone-boundary point k = (1, 0, −0.5) they part by 2αk, with a linear coefficient α of 0.13 eV Å along [0 1 0] and next to nothing across it. The spins keep mostly to one axis, roughly along [1 0 1]. Their component along it makes up 96% of their squared length, with each direction of k weighted by its splitting squared. Rashba's pattern makes up 43% of the spins' squared length, with the same weights.", "Spins at the conduction edge: the band's two branches lie within 1 meV of each other. Near the zone-boundary point k = (1, 0, −0.5) they have no splitting that is linear in k, or one with a coefficient under 0.05 eV Å. The fit gives about 0.049, which is too small to be resolved here."]}, "run_times": {"this_property": ["r²SCAN+SOC single point with band energies (8 atoms, 60 k-points, with a search for the band edges over many further k-points): 47 s on 16 vCPUs (Intel Xeon)."]}}